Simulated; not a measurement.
{"formula": "Zr2Zn", "space_group": "Cmcm", "property": "optical response and colour of a metal", "method": {"name": "r²SCAN", "program": "dft", "known_error": "In our tests on 21 metals, its reflectance near 633 nm missed the measured one by 4 percentage points in the median, but by 19 to 28 in copper, TiN and AuAl₂, and in an earlier test by 38 in VN."}, "notes": ["The spectrum is that of independent particles, without local fields or spin–orbit coupling. The free electrons' damping isn't calculated, but taken as 0.1 eV. The transitions between bands are smeared by 0.1 eV, and their lifetimes, which would smooth peaks and dips, are left out.", "A reflectance is a flat surface's at normal incidence, and the colour is that of its mirror reflection in daylight. They and ε are means over polarisations. The film is free-standing and has that mean ε, and the sunlight is AM1.5G. The sphere is far smaller than the wavelength, and a value for a range is a mean over photon energy.", "The lowest plasmon is taken as the first energy at which ε₁ rises through zero with an ε₂ under 2, or under 5 if that zero is sharp. The strongest peak of energy loss can lie far higher. Over 8 eV ε₁ often grazes zero, so the plasmon can be many eV wide, and another zero could have counted. Its energy hasn't been tested against measurement."], "structure": {"cell": {"a": 3.897, "b": 13.925, "c": 4.423}, "sites": [["Zr", "4c", 0, 0.0768, 0.25], ["Zr", "4c", 0, 0.7647, 0.25], ["Zn", "4c", 0, 0.4155, 0.25]], "relaxed_in": "r²SCAN", "starting_structure": "a calculated one from the Alexandria database"}, "values": {"unscreened_plasma_energy_of_free_electrons_eV": 3.35, "least_unscreened_plasma_energy_over_polarisations_eV": 2.88, "polarisation_of_plasmon_and_onset": "along c", "lowest_plasmon_eV": 15.12, "interband_onset_eV": null, "reflectance_percent": {"450 nm": 55, "550 nm": 54, "633 nm": 58, "650 nm": 59}, "permittivity_at_633_nm": {"ε1": -3.3, "ε2": 21}, "interband_ε2": {"0.5 eV": 89, "0.75 eV": 58, "1 eV": 51, "1.25 eV": 34, "1.5 eV": 26, "2 eV": 21, "3 eV": 15, "5 eV": 8.3}, "plasmonic_quality_−ε1/ε2_at_633_nm": 0.15, "colour_CIELAB": {"L*": 79, "a*": 3, "b*": 0, "C*": 3}, "sunlight_absorbed_by_an_opaque_piece_percent": 39, "daylight_through_a_10_nm_film_percent": 23, "width_of_hyperbolic_range_eV": 0.0, "absorption_of_a_small_sphere_in_water_um2_per_um3": {"400 to 700 nm": 15, "700 to 1350 nm": 4.7}, "mean_interband_ε2_from_800_to_2500_nm": 49}, "ground_state": {"method": "r²SCAN", "program": "dft", "energy_above_hull_meV_per_atom": 57, "magnetic_order": "none"}, "notes_on_the_results": {"notes": ["The free electrons' plasma energy is 3.35 eV (3.5 along a, 2.9 along b and 3.7 along c). The plasmon is given for light polarised along c, where the crystal conducts best. That polarisation's ε₁ first rises through zero at 1.55 eV, but with an ε₂ of 25 that is too damped to count as a plasmon. The lowest zero that is sharp, or has little loss, is the plasmon at 15.12 eV.", "For light polarised along c, the ε₂ of the transitions between bands is already over 1 at 0.3 eV, the lowest energy that is looked at, so no onset is given. A clear window, in which it stays under 1 just above the plasmon, is looked for only where the plasmon lies under 5 eV.", "At 633 nm, by axis, ε is −6.2 + 16i along a, −5.4 + 26i along b and 1.8 + 22i along c. Depending on the polarisation, it reflects 59% along a, 62% along b and 54% along c, a contrast of 7 points by the unrounded values.", "The absorption of a small sphere of it in water has no strong, clear peak between 0.5 and 5 eV, but rises to 60 μm² per μm³ by 5 eV. The sphere's plasmon needs ε₁ near −3.5 and a small ε₂.", "From 1.55 eV to 2.56 eV, ε₁ is negative for one polarisation and positive for another, and that is the widest of several such stretches. But to count as hyperbolic it has to be larger in size than ε₂ in both, and no such range is 0.05 eV wide. Within that stretch it comes nearest at 2.20 eV, where ε is −3.0 + 13i along a, −4.7 + 20i along b and 3.7 + 22i along c.", "The remaining notes are on the crystal's structure and ground state.", "Another structure of this formula, one from the Materials Project in space group I4/mmm, lies 39 meV per atom below the crystal."]}, "run_times": {"this_property": ["r²SCAN single point with independent-particle optics (6 atoms, 480 k-points, 240-point k-mesh for the optics, 93 bands, k·p interpolation between the k-points): 55 s on 4 vCPUs (Intel Xeon)."]}}